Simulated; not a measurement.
{"formula": "Cd4TeSe3", "space_group": "P-43m", "property": "core-level binding energy in X-ray photoemission", "of": {"line": "Te 3d5/2"}, "method": {"name": "HSE06 without the valence electrons' spin–orbit coupling, with a core electron taken out of one atom in a supercell of 32 atoms, and the valence electrons relaxed (ΔSCF)", "program": "dft", "known_error": "In our tests without moments, this calculation in HSE06 put 15 measured lines of elements past Ti too low by 0.4 to 2.8 eV, so only differences between one element's crystals should be set against measurements."}, "notes": ["The hole leaves the supercell charged. The DFT code adds 0.31 eV for its periodic images, with the electrons' permittivity of 6.9 that it gives in r²SCAN.", "Counted from the valence band's top, an energy tells as much of that top as of the atom's charge, and a spectrum that is counted from the Fermi level would lie higher.", "If the valence band's top is mainly of the p states of Te, spin–orbit coupling would raise it, and the energy with it, by tenths of an eV.", "The energies are the calculation's own, with no measured line to set their scale. In the supercell, the DFT code's search for a lower state of the electrons was off. Satellites, vibrations and surfaces are left out.", "The remaining notes are on the crystal's structure and ground state.", "Without spin–orbit coupling, a narrow gap in r²SCAN+rVV10 of a compound of Sb, Te, Hg or Tl can be too wide as well as too narrow.", "With spin–orbit coupling a gap in r²SCAN+rVV10 is usually too narrow, so it needn't be nearer the real one than the gap without."], "structure": {"cell": {"a": 6.206}, "sites": [["Cd", "4e", 0.2589, 0.2589, 0.2589], ["Te", "1a", 0, 0, 0], ["Se", "3c", 0, 0.5, 0.5]], "relaxed_in": "r²SCAN+rVV10", "starting_structure": "an ordered model of a disordered alloy, made by putting other elements into a structure from the Materials Project or the Crystallography Open Database and relaxing it with the learned potential PET-OMat"}, "values": {"binding_energy_from_the_valence_band_top_eV": 568.56, "counted_from": "the valence band's top"}, "ground_state": {"method": "r²SCAN+rVV10", "program": "dft", "energy_above_hull_meV_per_atom": 11, "magnetic_order": "none"}, "notes_on_the_results": {"notes": ["The same calculation in plain r²SCAN gives 571.54 eV. Part of that difference is the core's own, and alike in all of the element's crystals."]}, "run_times": {"this_property": ["HSE06 single point (8 atoms, 32 k-points): 14 s on 16 vCPUs (AMD EPYC).", "r²SCAN DFPT permittivity and Born charges with their ground state (8 atoms, 128 k-points, 432-point k-mesh for the density and further k-points of its own for the field's response): 28 s on 16 vCPUs (AMD EPYC).", "pydefect, image-charge correction: 2 s on 4 vCPUs (Intel Xeon).", "HSE06 ΔSCF core-level binding energy from a ground state and a spin-polarised core-hole run (32 atoms, 2×2×2 k-mesh): 14 min on 16 vCPUs (AMD EPYC).", "r²SCAN+rVV10 single point (8 atoms, 32 k-points): 6 s on 4 vCPUs (AMD EPYC).", "r²SCAN single point (8 atoms, 32 k-points): 8 s on 4 vCPUs (AMD EPYC).", "r²SCAN ΔSCF core-level binding energy from a ground state and a spin-polarised core-hole run (32 atoms, 2×2×2 k-mesh): 37 s on 16 vCPUs (AMD EPYC).", "Together these used 4.2 vCPU-hours."]}}